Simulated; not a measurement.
{"formula": "KTlPbSe2", "space_group": "C2/m", "property": "Bader charges", "method": {"name": "r²SCAN+rVV10, with Bader's analysis of the density", "program": "our DFT code", "known_error": "In our tests on over 100 crystals, our DFT code's and VASP's mean charges of an element differed by 0.01 e in the median, and by about 0.3 e at most, in perchlorates, where our DFT code's match a calculation with all the electrons."}, "notes": ["A Bader charge is not an oxidation state: in a salt it's usually smaller, and in an alloy it also counts how the atoms share the space.", "Our own script averages the atoms' charges, and gives any maximum of the density on a bond between two like atoms of a non-metal or metalloid to those atoms.", "The values leave out spin–orbit coupling.", "The remaining notes are on the crystal's structure and ground state.", "Without spin–orbit coupling, the gap in r²SCAN+rVV10 of a compound of Pb, Bi or Po can be far wider than the real one, as it is in PbTe and Bi₂Te₃.", "With spin–orbit coupling a gap in r²SCAN+rVV10 is usually too narrow, so it needn't be nearer the real one than the gap without."], "values": {"mean_charges_e": {"K": 0.8, "Tl": 0.42, "Pb": 0.8, "Se": -1.01}, "mean_basin_volumes_Å3": {"K": 21.8, "Tl": 33.8, "Pb": 31.2, "Se": 38.8}}, "structure": {"cell": {"a": 16.142, "b": 5.348, "c": 8.829, "beta": 119.44}, "sites": [["K", "4i", 0.1228, 0, 0.298], ["Tl", "4i", 0.2534, 0, 0.7962], ["Pb", "4i", 0.4413, 0, 0.249], ["Se", "4i", 0.1196, 0, 0.9235], ["Se", "4i", 0.3581, 0, 0.4616]], "relaxed_in": "r²SCAN+rVV10", "starting_structure": "a calculated one from the Alexandria database"}, "ground_state": {"method": "r²SCAN+rVV10", "program": "our DFT code", "energy_above_hull_meV_per_atom": 73, "magnetic_order": "none"}, "run_times": {"this_property": ["Our DFT code, r²SCAN+rVV10 single point with Bader charges (10 atoms, 120 k-points): 14 s on 16 vCPUs (Intel Xeon)."]}}